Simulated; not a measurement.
{"formula": "AgCuCdGeSe4", "space_group": "I-4", "property": "surface energy and band edges", "of": {"face": "(0 0 1)", "terminations": ["half a plane of AgCu, with 2 Se at 1.38 Å beneath it as cut", "half a plane of AgCu, with 2 Se at 1.38 Å beneath it as cut"]}, "method": {"name": "r²SCAN+rVV10 on a slab, with HSE06 for the band edges that are marked so", "program": "dft", "known_error": "In our tests on ten faces, ionisation energies were on average 0.4 eV off in HSE06 and 0.8 in r²SCAN, and up to 1.1 and 1.7 too low (MgO), and seven faces' affinities 0.3 and 0.4 eV off on average, and up to 0.9 and 1.2; the surface energy is untested."}, "notes": ["The cut leaves half of one plane on each side, and a face that ends in a whole plane can have very different values.", "The cut breaks 5.8 Ag–Se (2.61 Å) and 5.8 Cu–Se (2.39 Å) bonds per nm², for the two new faces together.", "The slab's two sides end in the same planes, but their atoms may lie differently, so its energy and stress are their means, and any pair of numbers has one for each.", "The slab is bare and stoichiometric. A learned potential (PET-OMat) chose its cut and starting positions, from which r²SCAN+rVV10 relaxed it, with its middle held. A reconstruction may have been missed.", "The remaining notes are on the crystal's structure and ground state.", "r²SCAN+rVV10 puts Cu's and Ag's filled d levels too high, so such a compound's gap is typically 0.6 to 1.1 eV too narrow, and can close."], "caution": "Some of these results are doubtful; see the notes after them.", "values": {"mean_surface_energy_J_per_m2": 0.55, "ionisation_energy_eV": [4.87, 4.85], "electron_affinity_eV": [4.74, 4.72], "ionisation_energy_hse06_eV": [5.24, 5.22], "electron_affinity_hse06_eV": [4.42, 4.41], "mean_tensile_surface_stress_averaged_over_directions_N_per_m": 0.3, "outer_atoms_move_out_from_slab_middle_A": [{"Ag": -0.93, "Cu": -1.11}, {"Ag": -0.9, "Cu": -1.12}]}, "structure": {"cell": {"a": 5.863, "c": 11.303}, "sites": [["Ag", "2a", 0, 0, 0], ["Cu", "2b", 0, 0, 0.5], ["Cd", "2c", 0, 0.5, 0.25], ["Ge", "2d", 0, 0.5, 0.75], ["Se", "8g", 0.2134, 0.2544, 0.6222]], "relaxed_in": "r²SCAN+rVV10", "starting_structure": "a calculated one from the Open Quantum Materials Database", "slab": {"atoms": 64, "thickness_A": 22.6, "surface_cell": {"a": 5.86, "b": 11.73, "gamma": 90.0}}}, "ground_state": {"method": "r²SCAN+rVV10", "program": "dft", "energy_above_hull_meV_per_atom": 13, "magnetic_order": "none"}, "notes_on_the_results": {"notes": ["Relaxing moves Cu atoms by up to 1.2 Å, so the values are of a face that has rearranged, and may no longer end as it was cut."]}, "run_times": {"this_property": ["The learned potential PET-OMat, first guess at the structure, which DFT may not use (8 atoms): 8 s on 4 vCPUs (Intel Xeon).", "The learned potential PET-OMat, screening and relaxations of candidate slabs, 3 runs (at most 128 atoms): from 56 s (1 face) to 5.0 min (14 faces) on 16 vCPUs (AMD EPYC), summing to 7.3 min.", "r²SCAN+rVV10 single point, 20 runs: from 20 s (32 atoms, 6 k-points, cell with vacuum) to 7.5 min (64 atoms, 15 k-points, cell with vacuum) on 16 vCPUs, summing to 41 min.", "r²SCAN+rVV10 single point (8 atoms, 165 k-points): 44 s on 4 vCPUs (AMD EPYC).", "r²SCAN+rVV10 relaxation in a fixed cell, 6 runs (cell with vacuum): from 68 s (48 atoms, 8 k-points, 6 steps) to 4.4 min (64 atoms, 12 k-points, 8 steps) on 16 vCPUs (AMD EPYC), summing to 14 min.", "r²SCAN+rVV10 single point with band energies, 3 runs (cell with vacuum): from 2.4 min (48 atoms, 15 k-points, bands at 22 k-points) to 4.5 min (64 atoms, 15 k-points, bands at 22 k-points) on 16 vCPUs (AMD EPYC), summing to 10 min.", "r²SCAN+rVV10 single point with band energies, 2 runs (8 atoms, bands at 1 k-point): 13 s (75 k-points) and 16 s (5×5×5 k-mesh) on 4 vCPUs (AMD EPYC).", "HSE06 single point with band energies, 2 runs (8 atoms, 75 k-points): 29 s (bands at 1 k-point) and 42 s (bands at 3 k-points) on 16 vCPUs (AMD EPYC).", "HSE06 single point, 2 runs: 45 s (8 atoms, 75 k-points) and 23 min (32 atoms, 6 k-points, cell with vacuum) on 16 vCPUs (AMD EPYC).", "HSE06 single point, 2 runs (48 atoms, 6 k-points, cell with vacuum): 38 min each on 32 vCPUs (AMD EPYC).", "Together these used 67 vCPU-hours.", "These runs were for 4 cuts of its faces together."]}}